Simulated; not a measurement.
{"material": "KNbO₃/K₀.₅Ag₀.₅NbO₃ on AgTaO₃(001)", "family": "junctions of perovskite oxides", "design": {"substrate": "AgTaO3", "face": "001", "first": "KNbO3", "second": "K0.5Ag0.5NbO3"}, "junction": "KNbO₃/K₀.₅Ag₀.₅NbO₃ on AgTaO₃(001)", "structure": "perovskite", "substrate": "AgTaO₃", "face": "(001)", "method": {"program": "dft", "version": "0.2.0 for most permittivities and relaxations of superlattices", "settings": "PAW at 520 eV. Each layer is relaxed in r²SCAN as a strained bulk crystal. Its band edges are those of a dielectric-dependent hybrid, which is PBE0 with its share of exact exchange set once to the inverse of the layer's electronic permittivity in r²SCAN. r²SCAN adds the shifts from a finer k-mesh and from spin–orbit coupling. The potentials at the atoms of an r²SCAN superlattice line up the two layers, whose middles are held while the interfaces relax, and the barriers are the mean of its two interfaces'."}, "check_against_measurements": {"summary": "The barrier for holes was compared with five measured junctions (Schafranek et al., 2011; Treske et al., 2015; Baniecki et al., 2017; Kim et al., 2019; Hoffmann et al., 2026), which are too few for a verdict. Two of the five are photoemission values that their authors think 0.3 and 0.4 eV too small, and two more junctions were left out since laboratories disagree. Its mean error was 0.58 eV in a value, more than the measured values' mean size of 0.34 eV, and 0.43 eV in a change between two junctions, which beats predicting no change (0.73 eV) only through one of the five. Two barriers calculated as 1.1 eV were measured as 0.16 and 0.30 eV, and one calculated as −0.54 eV as 0.15 eV. HSE06, which hadn't been chosen beforehand, did better on the same five, with 0.37 eV in a value and 0.16 eV in a change. The barrier for electrons did worse than predicting no change, with a mean error of 1.2 eV on six junctions, whose values were derived from valence offsets and gaps, or from tunnelling fits that their authors call underestimates (Kim et al., 2017 and 2019; Cho et al., 2021). Alloys and the gaps are unchecked.", "properties": {"barrier for holes": {"bar": "missed, with too few cases, an error in a change of 0.43 eV, against a bar of 0.35 and 0.73 for predicting no change, and an error in a value of 0.58 eV, against a bar of 0.17", "least_change_taken_as_resolved": "0.75 eV"}}, "failed": {"barrier for electrons": "an error in a change of 0.83 eV, against a bar of 0.13 and 0.27 for predicting no change"}}, "warnings": "An alloy is one small ordered cell, the interfaces are undoped, and the atoms don't vibrate. Whether a layer could be grown, or would relax its strain, separate or take another structure, is untested. Each bulk layer keeps a centre of inversion, so a ferroelectric is calculated unpolarised. The superlattice's free planes can polarise. In five junctions with a titanate, barring their moves in the plane changed the r²SCAN line-up by up to 0.05 eV. Relaxed in the DFT code's r²SCAN, eleven alloys' lattice constants lay from 0.1% below to 0.8% above the interpolated ones, so an alloy's strains can be out by that much. Two B cations in equal amounts are in rock-salt order, whose gap may be far from a random alloy's. The layers share an AO plane at one interface and a BO₂ plane at the other, and the barriers are the mean of the two. Those planes leave no charge even where the cations' valences differ, so any electron gas is left out.", "definitions": "The barrier for electrons is the second layer's conduction edge less the first's, and that for holes is the first's valence edge less the second's. Of the four methods, the last is the result, and the only one that the check against measurements speaks of. The substrate only sets the lattice in the plane. Strain is positive under tension, against a lattice that in an alloy is interpolated linearly between calculated ones.", "barriers_from_the_first_layer_into_the_second_eV": {"r²SCAN": {"electrons": 0.116, "holes": -0.337}, "HSE06": {"electrons": 0.119, "holes": -0.232}, "dielectric-dependent hybrid": {"electrons": 0.082, "holes": -0.367}, "that hybrid with spin–orbit coupling": {"electrons": 0.12, "holes": -0.405}}, "calculated_alignment": "staggered (type II)", "layers": [{"material": "KNbO₃", "is_an_ordered_model_of_an_alloy": false, "strains_along_the_cell_vectors_in_the_plane_percent": [-1.73, -1.73], "principal_strains_in_the_plane_percent": [-1.73, -1.73], "strain_along_the_growth_percent": 0.68, "mean_bonds_A": {"Nb–O": 1.98}, "mean_B_O_B_angles_degrees": {"in the plane": 179.9, "across the plane": 180.0}, "electronic_permittivity_r2scan": 5.65, "share_of_exact_exchange": 0.177, "orbitals_of_the_edges_r2scan": {"valence": {"O 2p": 1.0}, "conduction": {"Nb 4d": 1.0}}, "gap_eV": {"r²SCAN": 1.991, "HSE06": 2.88, "dielectric-dependent hybrid": 3.007, "that hybrid with spin–orbit coupling": 2.962}, "structure_before_relaxing_A": {"symbols": ["O", "O", "O", "O", "O", "O", "O", "O", "O", "O", "O", "O", "Nb", "Nb", "Nb", "Nb", "K", "K", "K", "K"], "cell": [[5.554, 0.0, 0.0], [0.0, 5.554, 0.0], [0.0, 0.0, 8.076315]], "positions": [[1.24965, 1.52735, -0.201937], [4.02665, 1.24965, 0.201937], [1.52735, 4.30435, -0.201937], [4.30435, 4.02665, 0.201937], [0.277661, 0.0, 2.019079], [2.499339, 2.777, 2.019079], [1.24965, 1.52735, 4.240094], [4.02665, 1.24965, 3.836221], [1.52735, 4.30435, 4.240094], [4.30435, 4.02665, 3.836221], [-0.277661, 0.0, 6.057236], [3.054661, 2.777, 6.057236], [0.0, 0.0, 0.0], [2.777, 2.777, 0.0], [0.0, 0.0, 4.038157], [2.777, 2.777, 4.038157], [2.777, 0.0, 2.019079], [0.0, 2.777, 2.019079], [2.777, 0.0, 6.057236], [0.0, 2.777, 6.057236]]}, "structure_after_relaxing_A": {"symbols": ["O", "O", "O", "O", "O", "O", "O", "O", "O", "O", "O", "O", "Nb", "Nb", "Nb", "Nb", "K", "K", "K", "K"], "cell": [[5.554, 0.0, 0.0], [0.0, 5.554, 0.0], [0.0, 0.0, 8.04671]], "positions": [[1.386857, 1.390128, 8.04599], [4.163857, 1.386872, 0.00072], [1.390143, 4.167128, 8.04599], [4.167143, 4.163872, 0.00072], [0.00072, 0.00012, 2.011678], [2.77628, 2.77712, 2.011678], [1.386857, 1.390128, 4.024075], [4.163857, 1.386872, 4.022635], [1.390143, 4.167128, 4.024075], [4.167143, 4.163872, 4.022635], [5.55328, -0.00012, 6.035033], [2.77772, 2.77688, 6.035033], [-0.0, 0.0, 0.0], [2.777, 2.777, 0.0], [-0.0, 0.0, 4.023355], [2.777, 2.777, 4.023355], [2.77695, -7.3e-05, 2.011678], [5e-05, 2.776927, 2.011678], [2.77705, 7.3e-05, 6.035033], [-5e-05, 2.777073, 6.035033]]}}, {"material": "K₀.₅Ag₀.₅NbO₃", "is_an_ordered_model_of_an_alloy": true, "strains_along_the_cell_vectors_in_the_plane_percent": [-0.87, -0.87], "principal_strains_in_the_plane_percent": [-0.87, -0.87], "strain_along_the_growth_percent": 0.72, "mean_bonds_A": {"Nb–O": 1.984}, "mean_B_O_B_angles_degrees": {"in the plane": 168.2, "across the plane": 169.6}, "electronic_permittivity_r2scan": 6.27, "share_of_exact_exchange": 0.16, "orbitals_of_the_edges_r2scan": {"valence": {"O 2p": 0.474, "Ag 4d": 0.525}, "conduction": {"Nb 4d": 1.0}}, "gap_eV": {"r²SCAN": 1.77, "HSE06": 2.767, "dielectric-dependent hybrid": 2.722, "that hybrid with spin–orbit coupling": 2.677}, "structure_before_relaxing_A": {"symbols": ["O", "O", "O", "O", "O", "O", "O", "O", "O", "O", "O", "O", "Nb", "Nb", "Nb", "Nb", "K", "Ag", "K", "Ag"], "cell": [[5.554, 0.0, 0.0], [0.0, 5.554, 0.0], [0.0, 0.0, 7.965872]], "positions": [[1.24965, 1.52735, -0.199143], [4.02665, 1.24965, 0.199143], [1.52735, 4.30435, -0.199143], [4.30435, 4.02665, 0.199143], [0.277706, 0.0, 1.991468], [2.499294, 2.777, 1.991468], [1.24965, 1.52735, 4.182079], [4.02665, 1.24965, 3.783793], [1.52735, 4.30435, 4.182079], [4.30435, 4.02665, 3.783793], [-0.277706, 0.0, 5.974404], [3.054706, 2.777, 5.974404], [0.0, 0.0, 0.0], [2.777, 2.777, 0.0], [0.0, 0.0, 3.982936], [2.777, 2.777, 3.982936], [2.777, 0.0, 1.991468], [0.0, 2.777, 1.991468], [2.777, 0.0, 5.974404], [0.0, 2.777, 5.974404]]}, "structure_after_relaxing_A": {"symbols": ["O", "O", "O", "O", "O", "O", "O", "O", "O", "O", "O", "O", "Nb", "Nb", "Nb", "Nb", "K", "Ag", "K", "Ag"], "cell": [[5.554, 0.0, 0.0], [0.0, 5.554, 0.0], [0.0, 0.0, 7.980996]], "positions": [[1.276046, 1.500951, 7.79403], [4.052435, 1.275445, 0.000185], [1.501565, 4.278555, 7.980811], [4.277954, 4.053049, 0.186967], [0.095423, 0.154738, 1.995249], [2.621951, 2.681824, 1.995249], [1.276046, 1.500951, 4.177465], [4.052435, 1.275445, 3.990313], [1.501565, 4.278555, 3.990683], [4.277954, 4.053049, 3.803531], [5.458577, -0.154738, 5.985747], [2.932049, 2.872176, 5.985747], [-0.0, 0.0, -0.0], [2.777, 2.777, -0.0], [-0.0, 0.0, 3.990498], [2.777, 2.777, 3.990498], [2.796776, -0.019788, 1.995249], [0.013649, 2.763366, 1.995249], [2.757224, 0.019788, 5.985747], [-0.013649, 2.790634, 5.985747]]}}], "superlattice": {"thicknesses_A": {"K₀.₅Ag₀.₅NbO₃": 21.9, "KNbO₃": 26.2}, "atoms_held": [1, 3, 6, 8, 11, 14, 17, 20, 23, 26, 29, 31, 34, 36, 39, 42, 45, 48, 51, 53, 56, 59, 63, 66, 70, 73, 76, 79, 82, 85, 89, 92, 95, 98, 102, 105, 108, 111, 115, 118], "structure_before_relaxing_A": {"symbols": ["O", "O", "O", "O", "O", "O", "O", "O", "O", "O", "O", "O", "O", "O", "O", "O", "O", "O", "O", "O", "O", "O", "O", "O", "O", "O", "O", "O", "O", "O", "O", "O", "O", "Nb", "Nb", "Nb", "Nb", "Nb", "Nb", "Nb", "Nb", "Nb", "Nb", "Nb", "K", "K", "K", "Ag", "Ag", "Ag", "K", "K", "Ag", "Ag", "Ag", "O", "O", "O", "O", "O", "O", "O", "O", "O", "O", "O", "O", "O", "O", "O", "O", "O", "O", "O", "O", "O", "O", "O", "O", "O", "O", "O", "O", "O", "O", "O", "O", "O", "O", "O", "O", "O", "O", "O", "Nb", "Nb", "Nb", "Nb", "Nb", "Nb", "Nb", "Nb", "Nb", "Nb", "Nb", "Nb", "Nb", "K", "K", "K", "K", "K", "K", "K", "K", "K", "K", "K", "K", "K"], "cell": [[5.554, 0.0, 0.0], [0.0, 5.554, 0.0], [0.0, 0.0, 48.099546]], "positions": [[1.276046, 1.500951, 47.91258], [1.276046, 1.500951, 7.79403], [1.276046, 1.500951, 15.775026], [4.052435, 1.275445, 7.981181], [4.052435, 1.275445, 15.962177], [1.501565, 4.278555, 48.099361], [1.501565, 4.278555, 7.980811], [1.501565, 4.278555, 15.961807], [4.277954, 4.053049, 8.167963], [4.277954, 4.053049, 16.148959], [0.095423, 0.154738, 1.995249], [0.095423, 0.154738, 9.976245], [0.095423, 0.154738, 17.957241], [2.621951, 2.681824, 1.995249], [2.621951, 2.681824, 9.976245], [2.621951, 2.681824, 17.957241], [1.276046, 1.500951, 4.177465], [1.276046, 1.500951, 12.158461], [1.276046, 1.500951, 20.139457], [4.052435, 1.275445, 3.990313], [4.052435, 1.275445, 11.971309], [4.052435, 1.275445, 19.952305], [1.501565, 4.278555, 3.990683], [1.501565, 4.278555, 11.971679], [1.501565, 4.278555, 19.952675], [4.277954, 4.053049, 3.803531], [4.277954, 4.053049, 11.784527], [4.277954, 4.053049, 19.765523], [5.458577, 5.399262, 5.985747], [5.458577, 5.399262, 13.966743], [2.932049, 2.872176, 5.985747], [2.932049, 2.872176, 13.966743], [2.932049, 2.872176, 21.947739], [-0.0, 0.0, -0.0], [-0.0, 0.0, 7.980996], [-0.0, 0.0, 15.961992], [2.777, 2.777, 7.980996], [2.777, 2.777, 15.961992], [-0.0, 0.0, 3.990498], [-0.0, 0.0, 11.971494], [-0.0, 0.0, 19.95249], [2.777, 2.777, 3.990498], [2.777, 2.777, 11.971494], [2.777, 2.777, 19.95249], [2.796776, 5.534212, 1.995249], [2.796776, 5.534212, 9.976245], [2.796776, 5.534212, 17.957241], [0.013649, 2.763366, 1.995249], [0.013649, 2.763366, 9.976245], [0.013649, 2.763366, 17.957241], [2.757224, 0.019788, 5.985747], [2.757224, 0.019788, 13.966743], [5.540351, 2.790634, 5.985747], [5.540351, 2.790634, 13.966743], [5.540351, 2.790634, 21.947739], [1.386857, 1.390128, 23.958696], [1.386857, 1.390128, 32.005406], [1.386857, 1.390128, 40.052116], [4.163857, 1.386872, 23.960136], [4.163857, 1.386872, 32.006846], [4.163857, 1.386872, 40.053556], [4.163857, 1.386872, 0.00072], [1.390143, 4.167128, 23.958696], [1.390143, 4.167128, 32.005406], [1.390143, 4.167128, 40.052116], [4.167143, 4.163872, 23.960136], [4.167143, 4.163872, 32.006846], [4.167143, 4.163872, 40.053556], [4.167143, 4.163872, 0.00072], [0.00072, 0.00012, 25.971094], [0.00072, 0.00012, 34.017804], [0.00072, 0.00012, 42.064514], [2.77628, 2.77712, 25.971094], [2.77628, 2.77712, 34.017804], [2.77628, 2.77712, 42.064514], [1.386857, 1.390128, 27.983491], [1.386857, 1.390128, 36.030201], [1.386857, 1.390128, 44.076911], [4.163857, 1.386872, 27.982051], [4.163857, 1.386872, 36.028761], [4.163857, 1.386872, 44.075471], [1.390143, 4.167128, 27.983491], [1.390143, 4.167128, 36.030201], [1.390143, 4.167128, 44.076911], [4.167143, 4.163872, 27.982051], [4.167143, 4.163872, 36.028761], [4.167143, 4.163872, 44.075471], [5.55328, 5.55388, 21.947739], [5.55328, 5.55388, 29.994449], [5.55328, 5.55388, 38.041159], [5.55328, 5.55388, 46.087869], [2.77772, 2.77688, 29.994449], [2.77772, 2.77688, 38.041159], [2.77772, 2.77688, 46.087869], [0.0, 0.0, 23.959416], [0.0, 0.0, 32.006126], [0.0, 0.0, 40.052836], [2.777, 2.777, 23.959416], [2.777, 2.777, 32.006126], [2.777, 2.777, 40.052836], [2.777, 2.777, -0.0], [0.0, 0.0, 27.982771], [0.0, 0.0, 36.029481], [0.0, 0.0, 44.076191], [2.777, 2.777, 27.982771], [2.777, 2.777, 36.029481], [2.777, 2.777, 44.076191], [2.77695, 5.553927, 25.971094], [2.77695, 5.553927, 34.017804], [2.77695, 5.553927, 42.064514], [5e-05, 2.776927, 25.971094], [5e-05, 2.776927, 34.017804], [5e-05, 2.776927, 42.064514], [2.77705, 7.3e-05, 21.947739], [2.77705, 7.3e-05, 29.994449], [2.77705, 7.3e-05, 38.041159], [2.77705, 7.3e-05, 46.087869], [5.55395, 2.777073, 29.994449], [5.55395, 2.777073, 38.041159], [5.55395, 2.777073, 46.087869]]}, "structure_after_relaxing_A": {"symbols": ["O", "O", "O", "O", "O", "O", "O", "O", "O", "O", "O", "O", "O", "O", "O", "O", "O", "O", "O", "O", "O", "O", "O", "O", "O", "O", "O", "O", "O", "O", "O", "O", "O", "Nb", "Nb", "Nb", "Nb", "Nb", "Nb", "Nb", "Nb", "Nb", "Nb", "Nb", "K", "K", "K", "Ag", "Ag", "Ag", "K", "K", "Ag", "Ag", "Ag", "O", "O", "O", "O", "O", "O", "O", "O", "O", "O", "O", "O", "O", "O", "O", "O", "O", "O", "O", "O", "O", "O", "O", "O", "O", "O", "O", "O", "O", "O", "O", "O", "O", "O", "O", "O", "O", "O", "O", "Nb", "Nb", "Nb", "Nb", "Nb", "Nb", "Nb", "Nb", "Nb", "Nb", "Nb", "Nb", "Nb", "K", "K", "K", "K", "K", "K", "K", "K", "K", "K", "K", "K", "K"], "cell": [[5.554, 0.0, 0.0], [0.0, 5.554, 0.0], [0.0, 0.0, 48.099546]], "positions": [[1.392297, 1.391002, 48.03001], [1.276046, 1.500951, 7.79403], [1.277826, 1.49994, 15.78832], [4.052435, 1.275445, 7.981181], [4.053895, 1.275468, 15.961857], [1.40431, 4.181265, 48.084712], [1.501565, 4.278555, 7.980811], [1.502567, 4.278102, 15.962332], [4.277954, 4.053049, 8.167963], [4.279564, 4.052123, 16.139951], [0.057706, 0.096278, 1.994984], [0.095423, 0.154738, 9.976245], [0.081432, 0.134251, 17.959368], [2.684553, 2.723625, 1.994967], [2.621951, 2.681824, 9.976245], [2.643796, 2.696818, 17.959626], [1.27782, 1.501651, 4.136055], [1.276046, 1.500951, 12.158461], [1.267685, 1.510956, 20.09568], [4.052819, 1.271092, 3.988346], [4.052435, 1.275445, 11.971309], [4.04768, 1.275001, 19.959995], [1.50837, 4.280601, 3.988506], [1.501565, 4.278555, 11.971679], [1.505685, 4.287251, 19.96032], [4.287683, 4.045894, 3.841272], [4.277954, 4.053049, 11.784527], [4.280231, 4.052323, 19.821946], [5.46768, 5.411774, 5.986498], [5.458577, 5.399262, 13.966743], [2.920733, 2.864401, 5.986591], [2.932049, 2.872176, 13.966743], [2.863631, 2.830501, 21.955214], [0.008667, -0.000505, -0.004257], [0.0, 0.0, 7.980996], [-0.000575, -0.001556, 15.96342], [2.777, 2.777, 7.980996], [2.778707, 2.778, 15.96348], [-0.000119, -0.003727, 3.990288], [0.0, 0.0, 11.971494], [0.001168, 0.002521, 19.958501], [2.782991, 2.779609, 3.990463], [2.777, 2.777, 11.971494], [2.771356, 2.774579, 19.958954], [2.789047, 5.545192, 1.975978], [2.796776, 5.534212, 9.976245], [2.795754, 5.536763, 17.96194], [0.013861, 2.765501, 1.999066], [0.013649, 2.763366, 9.976245], [0.011065, 2.764674, 17.959833], [2.758339, 0.019939, 5.983978], [2.757224, 0.019788, 13.966743], [5.543126, 2.788219, 5.98676], [5.540351, 2.790634, 13.966743], [5.539348, 2.787264, 21.953054], [1.372374, 1.40673, 23.901737], [1.386857, 1.390128, 32.005406], [1.388368, 1.389529, 40.049452], [4.15894, 1.384959, 23.964021], [4.163857, 1.386872, 32.006846], [4.16535, 1.389485, 40.052569], [4.161781, 1.385129, -0.012969], [1.39552, 4.175599, 23.964363], [1.390143, 4.167128, 32.005406], [1.388429, 4.166566, 40.051918], [4.160314, 4.173053, 24.016151], [4.167143, 4.163872, 32.006846], [4.165475, 4.166444, 40.054988], [4.185931, 4.15173, 0.057687], [0.018864, 0.016135, 25.968886], [0.00072, 0.00012, 34.017804], [0.004083, 0.005836, 42.062909], [2.762572, 2.759592, 25.968262], [2.77628, 2.77712, 34.017804], [2.772629, 2.775005, 42.062906], [1.389146, 1.388989, 27.993308], [1.386857, 1.390128, 36.030201], [1.388886, 1.390657, 44.087999], [4.166547, 1.389163, 27.981341], [4.163857, 1.386872, 36.028761], [4.165669, 1.391093, 44.073386], [1.389078, 4.165481, 27.981442], [1.390143, 4.167128, 36.030201], [1.388417, 4.167908, 44.074008], [4.165826, 4.16609, 27.969283], [4.167143, 4.163872, 36.028761], [4.16599, 4.167611, 44.060072], [5.503896, 5.470792, 21.955189], [5.551414, 5.551312, 29.99322], [5.55328, 5.55388, 38.041159], [5.534375, 5.540465, 46.085009], [2.780558, 2.779607, 29.993242], [2.77772, 2.77688, 38.041159], [2.794974, 2.7999, 46.084731], [-0.006841, -0.002073, 23.957047], [0.0, 0.0, 32.006126], [0.000121, 0.00126, 40.052399], [2.778473, 2.783718, 23.957613], [2.777, 2.777, 32.006126], [2.776625, 2.777716, 40.052445], [2.776148, 2.767593, -0.004412], [0.001524, 0.001257, 27.981191], [0.0, 0.0, 36.029481], [-0.000932, 0.001355, 44.074059], [2.776663, 2.776272, 27.981708], [2.777, 2.777, 36.029481], [2.778189, 2.780422, 44.07418], [2.776269, 5.555869, 25.972702], [2.77695, 5.553927, 34.017804], [2.776868, 5.555802, 42.062959], [0.000168, 2.778267, 25.96616], [5e-05, 2.776927, 34.017804], [0.000129, 2.778591, 42.063406], [2.767248, 0.013546, 21.975251], [2.777605, -3.8e-05, 29.99369], [2.77705, 7.3e-05, 38.041159], [2.779161, 0.001195, 46.081576], [5.554181, 2.777415, 29.993447], [5.55395, 2.777073, 38.041159], [5.55547, 2.778343, 46.088247]]}}, "run_times": ["r²SCAN relaxation of a strained layer in the DFT code, 4 runs (20 atoms): 25 to 110 s each on 16 vCPUs (AMD EPYC, Intel Xeon).", "r²SCAN bands and permittivity of a strained layer in the DFT code, 2 runs (20 atoms): 81 to 198 s each on 16 vCPUs (AMD EPYC, Intel Xeon).", "r²SCAN, HSE06, dielectric-dependent hybrid and spin–orbit levels of a strained layer in the DFT code, 2 runs (20 atoms): 111 to 281 s each on 16 vCPUs (AMD EPYC, Intel Xeon).", "r²SCAN relaxation of the superlattice (120 atoms): 337 s on 16 vCPUs (Intel Xeon)."]}